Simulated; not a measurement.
{"material": "amorphous N₃₆B₃₅Si₂₉ at 2.561 g/cm³", "nominal_atomic_percent": {"B": 35.0, "N": 36.0, "Si": 29.0}, "how_its_cells_were_made": "Learned potentials (NEPs) cooled 6 melts of about 100 atoms (starting temperature 3600 to 3900 K) at 7.8 to 34 K/ps, at the stated density. Of several coolings of each, the amorphous one of lowest energy was annealed by the learned potential PET-MAD. The amorphous ones were 3 from NEP89 and 1 from the NEP fitted to PBEsol. VASP, in r²SCAN+rVV10 without spin, then relaxed each glass's atoms at 0 K. Springs hindered gas molecules from forming while it was hot. The density is an input. So fast a quench leaves far more dangling bonds than a real film has, and the composition may really crystallise or unmix.", "cell": "Number 1 of 4. One cell's values scatter about the glass's.", "atoms_in_the_cell": {"B": 35, "N": 37, "Si": 29}, "structure": {"method": "A learned potential's quench, last relaxed in r²SCAN+rVV10 by our DFT code.", "cubic_cell_side_angstrom": 10.352, "positions_angstrom": {"B": [[7.19, 9.45, 7.31], [2.65, 7.15, 6.88], [2.29, 7.61, 4.34], [10.17, 9.72, 8.34], [5.66, 4.41, 4.24], [5.82, 0.58, 5.72], [2.53, 8.17, 0.73], [6.79, 9.24, 9.79], [3.44, 9.41, 4.67], [3.82, 9.32, 2.65], [5.0, 5.82, 1.1], [8.41, 6.02, 7.45], [9.85, 8.74, 0.35], [5.85, 8.1, 1.62], [5.76, 0.92, 0.76], [2.42, 6.49, 9.31], [9.68, 5.99, 3.94], [7.72, 7.13, 0.47], [3.01, 9.59, 6.35], [0.81, 8.2, 2.4], [3.44, 0.77, 8.2], [4.95, 7.57, 3.43], [2.83, 5.34, 5.12], [3.59, 2.03, 1.63], [7.99, 0.33, 1.82], [6.14, 10.09, 3.2], [9.38, 8.47, 6.37], [4.21, 1.42, 3.96], [2.86, 8.84, 8.72], [7.68, 9.36, 4.86], [4.77, 2.97, 8.68], [8.9, 9.46, 2.55], [5.72, 0.65, 8.45], [1.26, 6.03, 1.08], [3.56, 10.32, 0.29]], "N": [[2.59, 6.18, 7.93], [2.07, 5.49, 10.29], [2.63, 4.95, 3.73], [6.89, 3.56, 3.95], [6.5, 10.17, 4.64], [10.02, 8.85, 1.81], [8.02, 8.99, 6.21], [3.44, 4.38, 6.06], [6.84, 8.35, 0.61], [3.17, 10.16, 9.23], [6.09, 0.13, 9.76], [3.93, 2.42, 2.98], [3.23, 9.31, 1.26], [4.61, 1.62, 8.39], [3.73, 0.06, 3.72], [6.6, 0.51, 2.11], [8.45, 1.19, 0.76], [4.89, 1.64, 5.24], [10.0, 8.49, 7.69], [1.08, 8.23, 3.84], [2.42, 2.74, 1.02], [2.61, 7.84, 9.69], [5.16, 6.9, 2.0], [9.16, 7.51, 10.17], [8.61, 8.89, 3.83], [6.21, 0.17, 7.13], [10.2, 9.83, 9.8], [5.41, 8.92, 2.74], [4.25, 4.62, 1.37], [3.51, 8.14, 3.74], [2.89, 8.52, 7.29], [3.66, 3.85, 8.95], [7.43, 8.81, 8.57], [4.29, 1.09, 0.86], [2.45, 6.7, 5.51], [1.62, 7.4, 1.5], [2.86, 0.58, 6.87]], "Si": [[6.49, 3.77, 7.08], [9.66, 5.79, 0.43], [1.04, 2.0, 1.66], [6.33, 6.06, 7.37], [3.06, 4.13, 0.2], [9.88, 7.88, 4.56], [10.0, 1.13, 0.06], [7.86, 3.11, 5.28], [7.73, 3.75, 2.46], [8.81, 4.66, 8.85], [5.98, 6.33, 4.87], [9.99, 3.19, 3.07], [9.96, 4.27, 5.19], [4.81, 3.36, 5.68], [2.78, 4.52, 7.63], [9.18, 1.2, 4.94], [4.08, 4.17, 3.06], [7.14, 2.37, 0.72], [6.67, 3.72, 9.35], [0.91, 3.44, 7.07], [6.26, 5.95, 9.82], [8.28, 5.98, 5.47], [9.84, 2.64, 8.65], [9.95, 0.96, 7.08], [8.72, 7.62, 8.47], [0.9, 1.15, 3.87], [1.68, 1.54, 6.03], [8.3, 5.93, 2.29], [1.04, 5.13, 2.96]]}}, "density": {"method": "It's an input.", "g_per_cm3": 2.56}, "pressure": {"method": "The static pressure at that density, in r²SCAN+rVV10 by our DFT code.", "known_error": "It was within 1.5 GPa of VASP's in 19 films. It depends on the quench, and isn't a prediction of a deposited film's stress.", "gpa": 4.0}, "thermal_conductivity": {"method": "Calculated by the harmonic theory of Allen and Feldman, in r²SCAN+rVV10 without spin, by our plane-wave PAW DFT code. That relaxed the cell's atoms again at its volume, to 0.003 eV/Å, and found its force constants by perturbation theory, at 500 eV and the k-point (¼, ¼, ¼). They were interpolated to 4×4×4 wavevectors. The long-ranged forces of the Born charges are left out in this cell, where the filled and empty levels at that k-point, which may be a defect's, lie within 0.5 eV, and the levels there are smeared by 0.05 eV. A mode's diffusivity sums its couplings to the others by the heat flux, and we gave that sum's delta function a Gaussian's standard deviation of 1.8 meV, which is four spacings of the lower half of the modes. The modes have Bose–Einstein statistics, and the structure is frozen at every temperature. Anharmonicity, the long free paths of sound waves, any electrons' heat and a film's interfaces are left out.", "known_error": "It failed its check, and can read far too low. For 17 films of silicon nitride, silicon and carbon at room temperature, it gave a median 0.7 of the measured value, and 0.4 to 1.0 for eight in ten. It told them apart no better than one constant does. Hydrogenated silicon came out at a third of the measured value, and a bulk diamond-like carbon at under a tenth. Three carbon films read 0.8 to 1.5 at room temperature, and 0.4 to 0.9 at 100 K.", "cautions": ["Some of these results are doubtful; see the notes after them."], "at_300_k_w_per_m_k": 1.18, "along_x_y_and_z_at_300_k_w_per_m_k": [0.842, 1.01, 1.7], "by_temperature_w_per_m_k": {"100 K": 0.456, "150 K": 0.712, "200 K": 0.914, "250 K": 1.07, "300 K": 1.18, "400 K": 1.35, "500 K": 1.45, "600 K": 1.51}, "notes_on_the_results": {"cautions": ["In this cell, halving or doubling the Gaussian changes the value at 100 K by 12%."]}}, "notes_on_the_results": {"remarks": ["2 of the 6 melts ended with crystallites or stacked layers, and are left out."]}, "run_times": ["r²SCAN+rVV10 relaxation, perturbation theory and Allen–Feldman sums in our DFT code (101 atoms): 475 s on 16 vCPUs (AMD EPYC)."]}